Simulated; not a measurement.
{"formula": "ScCu2Ga2", "space_group": "P4/nmm", "property": "relaxed structure and formation energy", "method": {"name": "r²SCAN", "program": "dft", "known_error": "On alloys and other crystals with few anions or none in our tests, it missed measured formation enthalpies by 0.05 eV per atom and volumes by 1.5% on average. Its competing phases and elements may have used any of our builds. Put on one zero, their energies agreed within 0.13 meV per atom in nine of ten, but about one magnetic run in fifty ended in another state."}, "notes": ["A learned potential took the relaxation's first steps, and DFT finished it. No distortion of lower symmetry was looked for, except any that an order of spins or orbitals brings, so the crystal may be unstable against one.", "The hull is built from a list of measured and predicted phases of these elements, in the same method. Most of those were relaxed by a learned potential and then loosely by DFT, which in a few left the potential's cell as it was.", "In our tests the cohesive energies of 22 transition metals missed by 0.4 eV per atom on average, and a compound carries its elements' errors in proportion.", "The states at the Fermi level are averaged over about 0.1 eV.", "A label such as Cu1 counts that element's sites, in the structure's order.", "The formation energy is relative to hcp Sc (ferromagnetic in r²SCAN, unlike the real metal; the moments lower that metal by about 40 meV per Sc atom), fcc Cu and α-Ga."], "structure": {"origin_choice": 2, "cell": {"a": 3.877, "c": 10.401}, "sites": [["Sc", "2c", 0.25, 0.25, 0.2509], ["Cu", "2a", 0.75, 0.25, 0], ["Cu", "2c", 0.25, 0.25, 0.6406], ["Ga", "2b", 0.75, 0.25, 0.5], ["Ga", "2c", 0.25, 0.25, 0.8621]], "relaxed_in": "r²SCAN", "before_relaxation": {"source": "a calculated one from the Alexandria database", "space_group": "P4/nmm", "origin_choice": 2, "cell": {"a": 3.91, "c": 10.545}, "sites": [["Sc", "2c", 0.25, 0.25, 0.2507], ["Cu", "2a", 0.75, 0.25, 0], ["Cu", "2c", 0.25, 0.25, 0.641], ["Ga", "2b", 0.75, 0.25, 0.5], ["Ga", "2c", 0.25, 0.25, 0.8614]]}}, "values": {"formation_energy_eV_per_atom": -0.366, "energy_above_hull_meV_per_atom": 53, "cohesive_energy_eV_per_atom": 3.87, "band_gap_eV": 0.0, "states_at_fermi_level_per_eV_per_atom": 0.47, "unenhanced_sommerfeld_coefficient_mJ_per_K2_per_mol_of_atoms": 1.11, "density_g_per_cm3": 6.62, "volume_Å3_per_atom": 15.63, "magnetic_order": "none", "dimensions_of_bonding": 3, "is_polar": false, "nearest_neighbours_Å": {"Cu–Ga": 2.3, "Sc–Cu": 2.96}, "neighbours": {"Sc": "8 Cu (4 at 2.96 and 4 at 3.25 Å) and 8 Ga (4 at 2.98 and 4 at 3.24 Å)", "Cu1": "4 Ga at 2.41 Å, 4 Cu at 2.74 Å and 4 Sc at 3.25 Å [distorted cuboctahedron]", "Cu2": "5 Ga (1 at 2.30 and 4 at 2.43 Å) and 4 Sc at 2.96 Å", "Ga1": "4 Cu at 2.43 Å, 4 Ga at 2.74 Å and 4 Sc at 3.24 Å [distorted cuboctahedron]", "Ga2": "5 Cu (1 at 2.30 and 4 at 2.41 Å) and 4 Sc at 2.98 Å"}, "shortest_distances_of_other_pairs_Å": {"Sc–Sc": 3.88}, "lowest_mixture_of_other_formulas": [{"formula": "Sc2CuGa3", "space_group": "P3m1", "share_of_atoms": 0.6, "formation_energy_eV_per_atom": -0.629, "structure_is_by_analogy": true}, {"formula": "Cu3Ga", "space_group": "P6_3/mmc", "share_of_atoms": 0.4, "formation_energy_eV_per_atom": -0.105, "structure_is_from": "the Materials Project"}], "energy_above_that_mixture_meV_per_atom": 53}, "notes_on_the_results": {"notes": ["Another structure of this formula, one from Alexandria in space group Immm, lies 16 meV per atom below the crystal. That structure has a formation energy of −0.382 eV per atom and 15.3 Å³ per atom, and is listed with 5 atoms in its primitive cell. On its own mesh of k-points, that structure's gap is zero in r²SCAN.", "No lower state came from starting with parallel or opposed spins."]}, "run_times": {"relaxation_and_ground_state": ["The learned potential PET-MAD, first guess at the structure, which DFT may not use (10 atoms): 10 s on 4 vCPUs (Intel Xeon).", "r²SCAN single point, 11 runs: from 9 s (10 atoms, 196 k-points, light settings) to 71 s (20 atoms, 98 k-points, spin-polarised, light settings) on 4 vCPUs (Intel Xeon), summing to 5.7 min.", "r²SCAN single point, 2 runs (20 atoms, spin-polarised, light settings): 17 s (100 k-points) and 32 s (128 k-points) on 16 vCPUs (Intel Xeon).", "r²SCAN relaxation (10 atoms, 256 k-points, 6 steps): 28 s on 4 vCPUs (Intel Xeon).", "r²SCAN relaxation (10 atoms, 588 k-points, 6 steps): 10 s on 16 vCPUs (AMD EPYC).", "r²SCAN single point with band energies (10 atoms, 294 k-points, bands at 149 k-points): 11 s on 16 vCPUs (Intel Xeon).", "Together these used 44 vCPU-minutes."]}}